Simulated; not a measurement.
{"series": "The resistivity of foreign atoms on the Si site 4c (number 1) of ZrSi2", "what_changes": "the foreign element", "about": "These values are gathered from the members' own records, and the series may have further members that aren't given here. A pair of members is compared in the methods that have both. The methods disagree on it if two put it in opposite orders, each by more than any stated margin, and it's otherwise too close to tell if one is within that margin. Signs are counted likewise. A percentage is null where the mean size is within the margin. Agreement between methods doesn't show that they're right.", "quantities": [{"quantity": "the added resistivity in the dilute limit, in µΩ·cm per at.%, as a mean over directions", "methods_and_checks": ["The cold residual resistivity of a lone relaxed defect, by plane-wave PAW DFT, with no spin–orbit coupling. This method passed its lab check on elemental metals. The main method differed from the measured residual resistivities of 67 solutes and vacancies, in 12 elemental metals, by 30% on average, where our limit for passing is 35%. The 6 vacancies were off by a factor of 1.6 on average (5 too high), and the 12 solutes in cobalt by a factor of 1.6 on average (11 too low). The worst was a magnetic solute, too low by a factor of 4.9 in r²SCAN, but within a quarter in three other functionals. The main method differed from 6 less certain values, among them Ru's only two, by a factor of 2.3 on average. We found no measurement for Rh, Ir or a compound."], "members": [{"member": "H bound to a vacancy on the Si site 4c (number 1)", "note": "The small cell's value is 17% higher, so the large one's may not have converged. Another form lies within 0.04 eV, and may be the real one.", "r²SCAN": 22.6, "PBEsol": 20.8, "RPBE": 21.2, "LAK": 23.1}, {"member": "B", "r²SCAN": 2.8, "PBEsol": 2.61, "RPBE": 2.6, "LAK": 2.9}, {"member": "C", "r²SCAN": 5.92, "PBEsol": 5.33, "RPBE": 5.85, "LAK": 6.48}, {"member": "N bound to a vacancy on the Si site 4c (number 1)", "note": "In r²SCAN it's only metastable, since the same atoms are 0.17 eV lower as a pair: N in a hole 2.0 Å from a vacancy on the Si site 4c (number 1).", "r²SCAN": 29.0, "PBEsol": 27.4, "RPBE": 28.8, "LAK": 31.1}, {"member": "O bound to a vacancy on the Si site 4c (number 1)", "r²SCAN": 51.5, "PBEsol": 50.5, "RPBE": 51.0, "LAK": 52.0}, {"member": "F bound to a vacancy on the Si site 4c (number 1)", "note": "Another form lies within 0.04 eV, and may be the real one.", "r²SCAN": 45.6, "PBEsol": 44.8, "RPBE": 43.6, "LAK": 45.5}, {"member": "Al", "r²SCAN": 3.5, "PBEsol": 3.29, "RPBE": 3.33, "LAK": 3.67}, {"member": "P", "r²SCAN": 3.56, "PBEsol": 3.19, "RPBE": 3.47, "LAK": 3.97}, {"member": "Cl", "r²SCAN": 26.1, "PBEsol": 23.9, "RPBE": 25.6, "LAK": 28.7}, {"member": "Ti bound to a vacancy on the Si site 4c (number 1)", "r²SCAN": 22.9, "PBEsol": 23.9, "RPBE": 22.1, "LAK": 22.8}, {"member": "Co", "note": "It has a moment only in r²SCAN and RPBE, and r²SCAN tends to overstate metals' moments.", "r²SCAN": 33.4, "PBEsol": 52.5, "RPBE": 49.0}, {"member": "Ni", "note": "The small cell's value is 19% higher, so the large one's may not have converged.", "r²SCAN": 32.4, "PBEsol": 30.8, "RPBE": 31.2, "LAK": 33.2}, {"member": "Cu", "note": "The small cell's value is 17% higher, so the large one's may not have converged.", "r²SCAN": 18.3, "PBEsol": 17.3, "RPBE": 17.6, "LAK": 19.0}, {"member": "Ge", "r²SCAN": 0.322, "PBEsol": 0.314, "RPBE": 0.304, "LAK": 0.287}, {"member": "W bound to a vacancy on the Si site 4c (number 1)", "r²SCAN": 36.8, "PBEsol": 37.0, "RPBE": 36.8, "LAK": 36.0}, {"member": "Pt", "note": "The small cell's value is 18% higher, so the large one's may not have converged.", "r²SCAN": 36.0, "PBEsol": 34.8, "RPBE": 35.1, "LAK": 36.9}], "agreement": {"margin": 0.1, "PBEsol against r²SCAN": {"on_each_member's_sign": {"agree": 16, "disagree": 0}, "on_each_pair's_order": {"agree": 114, "disagree": 4, "too_close_to_tell": 2}, "mean_difference": 0.483, "mean_absolute_difference_as_percent_of_the_mean_size": 8.9, "mean_absolute_difference_in_changes_between_members_as_percent_of_their_mean_size": 17.8}, "RPBE against r²SCAN": {"on_each_member's_sign": {"agree": 16, "disagree": 0}, "on_each_pair's_order": {"agree": 116, "disagree": 3, "too_close_to_tell": 1}, "mean_difference": 0.428, "mean_absolute_difference_as_percent_of_the_mean_size": 6.6, "mean_absolute_difference_in_changes_between_members_as_percent_of_their_mean_size": 13.7}, "LAK against r²SCAN": {"on_each_member's_sign": {"agree": 15, "disagree": 0}, "on_each_pair's_order": {"agree": 102, "disagree": 2, "too_close_to_tell": 1}, "mean_difference": 0.554, "mean_absolute_difference_as_percent_of_the_mean_size": 3.1, "mean_absolute_difference_in_changes_between_members_as_percent_of_their_mean_size": 4.7}}}]}